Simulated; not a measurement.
{"step": "cyclo[C(CH3)(O)CHCHCHCHCH]* → PhMe* + O*", "abbreviations": {"PhMe": "toluene, C7H8"}, "face": "Mo(110)", "about": "Part of a network of reactions for the thermal atomic layer deposition of Mo on itself. The slab was cut from the crystal at rev-vdW-DF2's lattice (a = 3.149 Å), and is 6.7 Å thick, with its lowest 50% of atoms held. In rev-vdW-DF2's tests of this slab with Cl, CO and an adatom, a finer k-mesh than the energies' moved an energy of adsorption by up to 0.03 eV (1.5%), a wider cell (where the site was the same) by 0.02 eV (0.8%), and more held layers by 0.02 eV (0.9%), where the percentages are of those energies' mean size. ", "method": "Plane-wave PAW DFT in our DFT code. rev-vdW-DF2 made the structures and vibrations, from starts that learned potentials proposed, and r²SCAN+rVV10, optB88-vdW and RPBE are single points on those structures. optB88-vdW is close kin to rev-vdW-DF2, so their agreement shows little, and RPBE has no dispersion, so it binds large fragments too weakly. A star marks what is adsorbed. Each fragment is alone in its cell on a clean face, where a film that grows is crowded and rough. Energies are electronic, with no zero-point energy unless they say so. The slab is Mo64, with its lowest 32 atoms held, in a cell of 1.12 nm² by 25 Å, with a dipole correction. Its k-mesh is 2×2 shifted for structures and 3×3 for energies, which are extrapolated from a Gaussian smearing of 0.2 eV. Each energy had a search for lower electronic states. rev-vdW-DF2's also tested for a magnet, and the other methods have spin only where it found one. Wavenumbers are with the slab held still, so by the reduced mass the stretch of a bond to one of its atoms is too low, by up to about half where that atom is much the lighter. Reactants and products are each at their lowest found, and apart, from runs that aren't among those timed here. Atoms count as bonded within 1.22 times the sum of their covalent radii plus 0.1 Å, and hollows of different stacking aren't told apart.", "search": "The learned potential PET-MAD began 18 scans and 40 guesses with the bonds half made, and refined the lowest, which it also tried at 24 other places. Another learned potential climbed from 32 copies of the lowest tops. DFT tried 3 of the lowest paths, and a lower one may exist. Moves between sites and conformers are taken to be faster than the step. One calculator jumped between all these structures, which is the likely cause of any warning on its trajectory's energy.", "known_errors": ["Against 15 barriers of small molecules on Ru, Rh, Ir and NiAl, derived from measurements (three are those of functionals that match molecular beams, one of them RPBE), the mean absolute error was 0.41 eV (46% of the mean size) in rev-vdW-DF2, 0.50 (55%) in r²SCAN+rVV10, 0.35 (39%) in optB88-vdW and 0.16 (18%) in RPBE. On average rev-vdW-DF2 put the 7 from the gas 0.56 eV (77%) too low, the 5 splittings on the surface 0.29 eV (31%) too low and the 3 recombinations 0.28 eV (22%) too high. In rev-vdW-DF2, 29 differences between them of over 0.2 eV (0.87 on average) were 58% off, and 86% had the right sign. So rev-vdW-DF2 missed our pass mark (0.2 eV and 25%, with differences under 50% off and 85% right in sign). RPBE met it. Trends between faces are barely tested. No measured case had a halogen, a precursor or a large ligand, or was on Mo or a silicide.", "A random 162 steps were searched again on PET-MAD alone, about three times as hard and from another seed. In rev-vdW-DF2 its top was over 0.1 eV lower (about 14% of a typical barrier) in 24, and that much higher in 11. Only 10 of the lower ones were converged saddles that lead to the products, and those were at most 0.5 eV lower.", "As a test of the program alone, VASP made r²SCAN+rVV10 single points on the same structures for 1099 steps of smaller fragments without spin. Its barriers differed from our DFT code's by a mean 0.004 eV (0.6% of their mean size), and by at most 0.03."], "outcome": "The top is a saddle that was converged on DFT's forces, with a negative curvature along its mode. DFT relaxations from its two sides gave the structures before and after it. Those could stop at 0.05 eV/Å, so either may be a shelf and no true minimum.", "top_above_the_reactants_eV": {"rev-vdW-DF2": 0.12, "r²SCAN+rVV10": 0.14, "optB88-vdW": 0.11, "RPBE": 0.21, "range": "0.10 eV, 69% of their mean size (0.03 eV without RPBE)"}, "reaction_energy_eV": {"rev-vdW-DF2": -1.78, "r²SCAN+rVV10": -1.86, "optB88-vdW": -1.82, "RPBE": -1.81, "range": "0.08 eV, 4% of their mean size (0.08 eV without RPBE)", "signs": "agree"}, "rates": {"about": "By transition-state theory, at kT/h over the highest in free energy of the top and the two sides, with no tunnelling, diffusion or count of equivalent paths. Where two fragments meet, a constant is per site, and is to be multiplied by both coverages. The adsorbate's atoms vibrate harmonically on a rigid slab, with imaginary modes and those under 50 cm⁻¹ raised to that, which understates the entropy of what is loosely bound.", "°C": [200, 300, 400], "forward": {"rev-vdW-DF2_zero_point_change_to_the_top_eV": -0.05, "rev-vdW-DF2_prefactor_over_the_top_at_300_°C_per_s": "1.0e+13", "log10_rate_constant_per_s": {"rev-vdW-DF2": [12.1, 12.3, 12.5], "r²SCAN+rVV10": [11.9, 12.2, 12.4], "optB88-vdW": [12.3, 12.4, 12.6], "RPBE": [11.2, 11.6, 11.8], "range": [1.1, 0.8, 0.8], "range_without_RPBE": [0.4, 0.2, 0.2]}}, "backward": {"rev-vdW-DF2_zero_point_change_to_the_top_eV": -0.02, "rev-vdW-DF2_prefactor_over_the_top_at_300_°C_per_s": "2.8e+12", "log10_rate_constant_per_s": {"rev-vdW-DF2": [-7.6, -4.1, -1.6], "r²SCAN+rVV10": [-8.7, -5.0, -2.4], "optB88-vdW": [-7.9, -4.3, -1.8], "RPBE": [-8.9, -5.1, -2.5], "range": [1.3, 1.0, 0.9], "range_without_RPBE": [1.1, 0.9, 0.8]}}}, "in_rev-vdW-DF2": {"apart": {"cyclo[C(CH3)(O)CHCHCHCHCH]*": "O to 2 Mo; C to 1 Mo (×2); C to 2 Mo (×3)", "PhMe*": "C to 1 Mo (×3); C to 2 Mo (×2); C to 3 Mo", "O*": "O to 3 Mo"}, "along_the_path": {"before": {"eV_against_the_top_on_the_structures_mesh": -0.06, "parting_C5–O6_Å": 1.52, "bonded": "C to 1 Mo (×3); O to 3 Mo; C to 2 Mo (×2); C to 3 Mo"}, "top": {"eV_against_the_top_on_the_structures_mesh": 0.0, "parting_C5–O6_Å": 1.74, "bonded": "C to 1 Mo (×3); O to 3 Mo; C to 2 Mo (×3)"}, "after": {"eV_against_the_top_on_the_structures_mesh": -1.55, "parting_C5–O6_Å": 2.78, "bonded": "C to 1 Mo (×4); O to 3 Mo; C to 2 Mo (×2)"}}, "at_the_top": {"bonds_to_the_slab_Å": {"C5–Mo(s)": [2.4], "O6–Mo(s)": [2.08, 2.17, 2.18], "C7–Mo(s)": [2.39, 2.42], "C9–Mo(s)": [2.34], "C11–Mo(s)": [2.59, 2.62], "C13–Mo(s)": [2.22], "C15–Mo(s)": [2.31, 2.57]}, "own_bonds_Å": {"C1–C5": 1.51, "C5–O6": 1.74, "C5–C7": 1.51, "C7–C9": 1.48, "C9–C11": 1.43, "C11–C13": 1.44, "C5–C15": 1.51, "C13–C15": 1.49}, "bader_charge_e": -1.75, "bader_charges_e": {"C1": 0.05, "C5": 0.18, "O6": -1.02, "C7": -0.32, "C9": -0.19, "C11": -0.16, "C13": -0.2, "C15": -0.3}, "work_function_eV": {"clean": 4.84, "with_it": 3.92}, "d_band_centre_of_the_bonded_atoms_when_clean_eV": -0.21, "largest_move_of_a_slab_atom_Å": 0.13, "wavenumbers_cm-1": "330i 108 117 132 217 238 247 276 305 365 393 437 469 477 506 538 567 671 691 726 818 855 878 891 924 976 997 1009 1053 1081 1090 1175 1193 1285 1296 1339 1344 1385 1418 1428 2766 2839 2933 3002 3026 3048 3052 3076", "structure_Å": "C1 0.00 0.00 3.74; H2 -0.10 -1.09 3.86; H3 0.68 0.38 4.52; H4 -0.98 0.48 3.86; C5 0.59 0.34 2.40; O6 -0.63 -0.34 1.36; C7 0.66 1.79 1.99; H8 -0.24 2.35 2.33; C9 1.93 2.51 2.22; H10 1.88 3.46 2.75; C11 3.14 1.75 2.33; H12 4.01 2.23 2.77; C13 3.13 0.31 2.26; H14 3.89 -0.24 2.81; C15 1.84 -0.38 1.95; H16 1.84 -1.45 2.28; Mo(s) 0.90 0.46 0.01; Mo(s) -0.87 -2.07 0.07; Mo(s) -1.93 0.56 0.01; Mo(s) -0.06 3.05 0.05; Mo(s) 2.71 3.03 0.08; Mo(s) 3.67 0.50 0.12; Mo(s) 1.93 -2.10 0.05"}}, "run_times": ["a search for a fragment's poses with the learned potential PET-MAD (80 atoms): 585 s on 16 vCPUs (Intel Xeon).", "a search for a step's saddles with the learned potential PET-MAD (80 atoms): 594 s on 16 vCPUs (AMD EPYC).", "rev-vdW-DF2 search for a saddle and its ends in our DFT code, with the learned potential PET-MAD choosing the steps, 2 runs (80 atoms): 882 to 1,976 s each on 16 vCPUs (AMD EPYC, Intel Xeon).", "rev-vdW-DF2 relaxation of a slab in our DFT code (64 atoms): 29 s on 16 vCPUs (AMD EPYC).", "rev-vdW-DF2 single point on a slab in our DFT code, with a search for lower electronic states, 3 runs (64 to 80 atoms): 20 to 322 s each on 16 vCPUs (AMD EPYC).", "r²SCAN+rVV10 single point on a slab in our DFT code, with a search for lower electronic states, 2 runs (64 to 80 atoms): 166 to 172 s each on 16 vCPUs (AMD EPYC).", "optB88-vdW single point on a slab in our DFT code, with a search for lower electronic states, 2 runs (64 to 80 atoms): 41 to 65 s each on 16 vCPUs (AMD EPYC).", "RPBE single point on a slab in our DFT code, with a search for lower electronic states, 2 runs (64 to 80 atoms): 45 to 102 s each on 16 vCPUs (AMD EPYC, Intel Xeon).", "searches for saddles and their ends with a learned potential, and not DFT (80 atoms): 4 s on one shared H100.", "rev-vdW-DF2 force constants of an adsorbate by finite differences in our DFT code, 3 runs (80 atoms): 457 to 731 s each on 16 vCPUs (AMD EPYC, Intel Xeon)."]}